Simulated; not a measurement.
{"formula": "ZrFe2", "space_group": "Fd-3m", "property": "the elastic constants, and the bulk, shear and Young's moduli", "method": {"name": "small strains, starting from the crystal as relaxed in revPBE", "program": "our DFT code", "run_in": "revPBE", "as_run": ["Our DFT code strained the relaxed crystal, in revPBE."], "in_general": "The cell is strained slightly along each independent direction, its atoms are relaxed, and the elastic constants are read from the stresses, in the ground state's own method and magnetic order. The moduli are Hill's means for a dense polycrystal at 0 K. They say how a perfect crystal gives at first, and nothing of when it yields or breaks. Our DFT code, VASP or ABINIT gives the forces and stresses, and our own scripts fit the constants to them. Outside our DFT code they also relax the atoms, and they correct VASP's stress for its cutoff."}, "notes": ["Our DFT code strained the relaxed crystal, in revPBE."], "structure": {"origin_choice": 2, "cell": {"a": 7.081}, "sites": [["Zr", "8a", 0.125, 0.125, 0.125], ["Fe", "16d", 0.5, 0.5, 0.5]], "relaxed_in": "revPBE", "starting_structure": "a measured one from the Crystallography Open Database"}, "values": {"bulk_modulus_in_GPa": 139, "shear_modulus_in_GPa": 72, "Young's_modulus_in_GPa": 185}, "notes_on_the_results": {"notes": ["Elastic constants in GPa (atoms relaxed under strains of about 2%): C₁₁ = 216, C₁₂ = 100, C₄₄ = 83.8.", "A polycrystal, by Hill's mean: bulk modulus 139 GPa, shear modulus 72.3 GPa, Young's modulus 185 GPa, Poisson's ratio 0.28."]}, "run_times": {"this_calculation": ["Our DFT code, revPBE relaxation in a fixed cell for the elastic constants, 3 runs (6 atoms, 14×14×14 k-mesh, spin-polarised): from 5 s (1 step) to 47 s (3 steps) on 16 vCPUs (AMD EPYC), summing to 98 s."]}}